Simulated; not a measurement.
{"film": "Mo", "face": "Mo(110)", "precursor": "Mo(CO)6", "co_reactants": ["(CH3)2NNH2"], "about": "A calculated cycle of thermal atomic layer deposition (ALD), in growth on one face of the film itself, so it says nothing of nucleation on another material. Its values are calculated, and use a measurement only where they say so. The precursor and the process may never have been tried, and volatility wasn't calculated. * marks an adsorbed species, (g) a gas and (s) a solid. Formulas show which atoms are joined, and no multiple bonds.", "caveat": "In rev-vdW-DF2's tests of this slab with Cl, CO and an adatom, a finer k-mesh than the energies' moved an energy of adsorption by up to 0.03 eV (1.5%), a wider cell (where the site was the same) by 0.02 eV (0.8%), and more held layers by 0.02 eV (0.9%), where the percentages are of those energies' mean size.", "series": ["Thermal ALD on Mo(110) with (CH3)2NNH2, in which the metal's precursor changes", "Thermal ALD on Mo(110) from Mo(CO)6, in which the co-reactant changes", "Thermal ALD from Mo(CO)6 and (CH3)2NNH2, in which the film or its face changes"], "conditions": "Mo(CO)6 at 10 Pa for 2 s, then (CH3)2NNH2 at 100 Pa for 10 s, each followed by 5 s in vacuum.", "method": {"slab": "The slab was cut from the crystal at rev-vdW-DF2's lattice (a = 3.149 Å), and is 6.7 Å thick, with its lowest 50% of atoms held.", "dft": "Plane-wave PAW DFT in our DFT code. Each adsorbed fragment and each step was calculated alone on a slab about 11 to 14 Å wide. Learned potentials proposed poses and paths, and rev-vdW-DF2 gave the structures and the adsorbates' harmonic vibrations. r²SCAN+rVV10, optB88-vdW and RPBE are single points on those. optB88-vdW is close kin to rev-vdW-DF2, so their agreement shows little. RPBE has no dispersion, and can leave a molecule unbound on those structures, which acts as a false barrier to its landing, so its kinetics means little for bulky precursors.", "network": "The steps were listed by rule: the loss of each ligand, the scissions of small fragments, chosen transfers of H and of ligands, and the ways to volatile products. A step outside that list may be faster. A metal complex or silane that any of our cycles doses is taken only in the pose in which it lands, even where a step makes it on the face. Some have a form that is lower by 0.2 to about 2 eV, so such a step can be far too slow. A larger ligand breaks down only by the one or two routes that a rough search with the learned potential PET-MAD found easiest, and takes H in one order. That choice matters: for one Ru precursor, adding other cycles' carbon fragments cut the growth 7 to 600 times, and the precursor's own deposition thousands of times.", "rates": "Harmonic transition-state theory, on the adsorbates' own modes less a saddle's lowest, with those under 50 cm⁻¹ raised to that, and ideal gases with their full entropy. There's no tunnelling, and equivalent paths count once. Diffusion and a molecule's landing in its adsorbed state are assumed to have no barrier. An atom joins or leaves a solid, with no barrier, as a bare adatom. On a flat face a lone one usually lies well above the solid, so the last ligand may leave more easily at a real step or island. A metal atom can also do so with one of the face's O, as at a kink, and in a further run with one halogen. Either can give etching, which may or may not be real. Where DFT's layers of a compound film's own elements, or of Al or Zn, gather into islands, atoms also pass straight between those and the solids, which can speed etching as well as growth, though a step's values are a lone adatom's. Other atoms first have to leave theirs.", "simulation": "Our own mean-field rate equations, with 15 sites a nm² and nothing fitted to measurements, ran from the clean face for up to 100 cycles. Residues can go on building up for thousands, so even a growth that isn't marked as still changing may later fall, or stop. By-products never return, one with a metal, Si or B but no C or H leaves no faster than its vapour pressure in that functional allows (where it isn't also a reactant, and the calculated solids and 100 Pa of O2 can make it up; RPBE's is often many powers of ten above the others', and can give false etching), and the face keeps its structure. In a cycle, residues stay on top and block the face, and a solid that their chemical potentials favour is only noted. The precursor was also run by itself, on the steps that all its cycles on this face share, and once more with its metal's carbides, nitrides, oxides and phosphides free to grow and one atomic layer of the film within reach. Any carbon of its own can also become graphite, with no barrier, in a third such run, and in no other. In those three its own O, and its N except on a nitride, are crowded as its other fragments are. No other solid has a surface of its own, so the model can miss the growth of an oxide that ends a real window. The cycles ended sooner only where they repeated exactly, or were very slow to integrate. Any others are marked as still changing if their deposit varied by over 5% plus 0.005 atoms a nm² in the last 30, unless they swing. A swing's mean can depend on the time steps. Bare foreign adatoms that are under 1e-20 a site name no solid, unless the face also holds islands of them, or bare carbon chains.", "crowding": "A fragment's binding weakens as in DFT's layers of it, or of one with the same two or more atoms other than H, and steeply beyond the densest, which a small cell can make too sharp for a large ligand. Any other, and NH3, is raised by the layer's spreading pressure times its van der Waals footprint, and if it's volatile by at most its binding. Any attraction in DFT's layers is left out, unless single atoms gather into islands. A gas with a calculated vapour pressure counts as volatile above 1e-4 Pa, a sharp switch that can itself start or stop the growth. Only this cycle's own layers lend their curves, so another cycle on this face may crowd the same fragment differently. A molecule that may lie on top of the layer takes almost no room, so one that evaporates slowly can pile up past a layer. A metal complex's saddle is raised as its reactants are, and any other by the mean of its two sides. There are no hydrogen bonds between unlike species, so NH3 and H2O are hindered too much. In 5678 of our rev-vdW-DF2 calculations of a fragment or a saddle in a layer of another, made after this rule was chosen, the mean rise was 0.52 eV, and 0.80 eV by this rule, whose mean error was 0.50 eV (77% of the rises' mean size). 40% of those layers were of O, CO, Cl or F, and 75% on pure metals. A full layer can jam, since a step's products need their whole size in it, which can give a false lack of growth. Growth can be very sensitive to those sizes: making one residue 7% smaller cut one cycle's a hundredfold, and giving fragments that differ only in H their own sizes, in place of one, moved some onsets by over 200 K, in several functionals alike. The model also assumes that H crowds only H, that bare metal atoms crowd only each other, that a co-reactant's own O, N, halogen, Si, B, Al or Zn species crowd only each other (but for O beside a halide or oxide precursor), and that all the rest crowd each other. In DFT's layers those groups do crowd each other. The assumption stands in for a real layer's defects and for reactions on top of it, so the groups' amounts can add up to more than a real face holds. One further run has a single group. Where a layer was calculated in two cells, and its lone fragment binds more strongly in the wider one than in the narrower, that gain is left out, as is any smaller repulsion."}, "checks_against_measurements": ["This model missed our pass mark against published processes (70% of each outcome right, and temperatures within 50 K, better than guessing their median and 75% in order). So did an earlier version, whose cases guided its changes. It ran at its own doses, on flat faces, and is fitted to no case, but wasn't built blind to any. Growth counted, self-limited or not, at any temperature that the paper tried, unless one foreign solid stayed favoured. The figures are rev-vdW-DF2's. Its new cases are too few for a pass. Of 6 processes that grew the metal, it grew it in 3, but all of those are just old cases with one more dose. In 6 that grew an oxide or a nitride, it grew no metal, but nothing else either. For 7 precursors, its temperatures of decomposition were a mean 219 K from the published ones (42% of the absolute temperature; +162 K with its sign), or 120 K (23%; +40 K) if their carbon can become graphite, against 85 K for guessing their median. Many of the published ones are only upper bounds, and one is disputed. On the old cases, which are no test of the changes, it grew the metal in 19 of the 24 that did (RPBE in 4, and rev-vdW-DF2 in 2 if every adsorbate crowds every other), and wrongly in 3 of the 11 that didn't. It was off by 78 K (16%; +58 K) in 18 lowest reported temperatures of growth, against 47 K for guessing, and by 267 K (50%; +255 K) in 8 of decomposition, or 126 K (24%; +37 K) with graphite, against 86 K. Temperatures outside 50 to 650 °C count as those ends, and without graphite 9 of the 15 precursors didn't decompose below 650 °C. Most of the processes that grew the metal burn the ligands of Ru, Rh or Ir, and none confirms the model's growth from a chloride, or of a silicide or an aluminide.", "Against the tabulated enthalpies of 26 whole reactions of 12 precursors (halides, carbonyls and RuO₄), for each molecule of precursor, the mean absolute error was 1.57 eV (47% of the mean size) in rev-vdW-DF2, 1.59 (47%) in r²SCAN+rVV10, 1.94 (57%) in optB88-vdW and 1.76 (52%) in RPBE. Every one was too far uphill in every method, so the methods' spread doesn't show this error. VASP repeated three of them in all but RPBE, and was a further 0.05 to 0.36 eV uphill (2% to 13% of the error). In rev-vdW-DF2, 93 differences between them of over 0.3 eV (5.1 on average) were 15% off, and 95% had the right sign. So rev-vdW-DF2 missed our pass mark (0.5 eV and 15%). For 3 that burn two precursors' ligands, the mean absolute error was 5.53 eV (8.9% of the mean size) in rev-vdW-DF2, 4.46 (7.1%) in r²SCAN+rVV10, 5.67 (9.1%) in optB88-vdW and 4.88 (7.8%) in RPBE. So rev-vdW-DF2 missed our pass mark (the same).", "Against 15 barriers of small molecules on Ru, Rh, Ir and NiAl, derived from measurements (three are those of functionals that match molecular beams, one of them RPBE), the mean absolute error was 0.41 eV (46% of the mean size) in rev-vdW-DF2, 0.50 (55%) in r²SCAN+rVV10, 0.35 (39%) in optB88-vdW and 0.16 (18%) in RPBE. On average rev-vdW-DF2 put the 7 from the gas 0.56 eV (77%) too low, the 5 splittings on the surface 0.29 eV (31%) too low and the 3 recombinations 0.28 eV (22%) too high. In rev-vdW-DF2, 29 differences between them of over 0.2 eV (0.87 on average) were 58% off, and 86% had the right sign. So rev-vdW-DF2 missed our pass mark (0.2 eV and 25%, with differences under 50% off and 85% right in sign). RPBE met it. Trends between faces are barely tested. No measured case had a halogen, a precursor or a large ligand, or was on Mo or a silicide.", "Against 9 binding energies of H, O and small molecules on Ru, Rh and Ir, derived from measurements, the mean absolute error was 0.33 eV (29% of the mean size) in rev-vdW-DF2, 0.49 (43%) in r²SCAN+rVV10, 0.33 (29%) in optB88-vdW and 0.29 (25%) in RPBE. In rev-vdW-DF2, all of them were too strong. RPBE's error is mostly that of NH₃ and two alkanes, which it binds too weakly or not at all. In rev-vdW-DF2, 7 differences between them of over 0.2 eV (0.61 on average) were 25% off, and 100% had the right sign. So rev-vdW-DF2 missed our pass mark (0.2 eV and 25%, with differences under 50% off and 85% right in sign). Trends between faces are barely tested. No measured case had a halogen, a precursor or a large ligand, or was on Mo or a compound."], "this_network": {"fragments": 68, "steps": {"with a saddle": 114, "with no saddle on their lowest proposed path": 1, "with an estimated top": 3}, "layers": 16}, "how_steps_are_given": "Each functional's list is the reaction energy and the barrier (electronic, in eV), and log10 of the rate constant per second at 200, 300 and 400 °C. All are for the bare face, and count from reactants that lie apart, so crowding changes them. A rate is the constant times each reactant's coverage, and a landing's is for one site at its dose's pressure. The bonds and the prefactor are rev-vdW-DF2's, and the prefactor goes with the electronic barrier at 300 °C. The lists of fastest steps rank only scissions, chosen transfers and desorption, and not additions or most other reverse steps, which may be faster.", "cycle": {"simulation": "rev-vdW-DF2's at 125 °C", "outcome": "unlimited growth, with solid C favoured", "its last cycle's balance for each Mo atom, to two figures, without traces but with side reactions, which an endless supply of gas can make huge": "0.99 Mo(CO)6(g) + 0.2 (CH3)2NNH2(g) → Mo(s) + 0.19 CH3NCH2(g) + 6 CO(g) + 0.33 H2(g)", "route": "One closed route along that cycle's net flows, for one unit of Mo. Others run beside it, so its net reaction needn't be the balance. On balance this route takes up no (CH3)2NNH2.", "net": {"reaction": "Mo(CO)6(g) → Mo(s) + 6 CO(g)", "electronic energy, and free energy at 200, 300 and 400 °C with each gas at 1 bar, in eV": {"rev-vdW-DF2": [5.08, 1.32, 0.61, -0.1], "r²SCAN+rVV10": [5.26, 1.5, 0.79, 0.09], "optB88-vdW": [5.06, 1.31, 0.59, -0.11], "RPBE": [4.55, 0.79, 0.07, -0.63]}, "agreement": "The functionals agree on the sign at 300 °C, where they differ by up to 0.72 eV, or 140% of its mean size.", "by_other_methods": {"about": "Enthalpy at 298 K, partly from measurement. The gases and the solid's free atoms are in each method, in Gaussians, with rev-vdW-DF2's vibrations. The atoms condense by their elements' measured enthalpies of sublimation (CRC Handbook, 2000), and a compound forms from its elements in rev-vdW-DF2. It has no spin–orbit coupling, whose lowering of a heavy atom would put deposition further downhill. No rate or simulation uses it. Against the tabulated enthalpies of 12 reductions of gaseous halides and oxides by H₂, the mean absolute error was 0.46 eV (20% of the mean size) in ωB97M-V, 0.55 (23%) in ωB97M(2) and 0.35 (15%) in CCSD(T). So ωB97M-V missed our pass mark (0.5 eV and 15%). On the 26 reactions by which the slabs' methods were checked, the mean absolute error was 0.72 eV (21% of the mean size) in ωB97M-V, 0.85 (25%) in ωB97M(2) and 0.32 (9.4%) in CCSD(T). On the 3 that burn ligands, the mean absolute error was 1.68 eV (2.7% of the mean size) in ωB97M-V, 1.68 (2.7%) in ωB97M(2) and 0.32 (2.1%) in CCSD(T) (on the 1 that gave a value). No scored case had Rh or Ir.", "enthalpy_at_25_°C_eV": {"CCSD(T)": 2.57, "ωB97M-V": 2.15, "ωB97M(2)": 3.05}}}, "doses": [{"dose": "Mo(CO)6", "sum": "Mo(CO)6(g) → Mo(s) + 6 CO(g)", "steps": [{"step": "Mo(CO)6(g) → Mo(CO)6*", "rev-vdW-DF2": [-4.69, 0.0, 3.7, 3.7, 3.6], "r²SCAN+rVV10": [-5.26, 0.0, 3.7, 3.7, 3.6], "optB88-vdW": [-4.4, 0.0, 3.7, 3.7, 3.6], "RPBE": [-2.05, 0.0, 3.7, 3.7, 3.6]}, {"step": "Mo(CO)6* → Mo(CO)5* + CO*", "rev-vdW-DF2": [-1.43, 0.08, 11.8, 12.0, 12.1], "r²SCAN+rVV10": [-1.57, 0.11, 11.6, 11.8, 11.9], "optB88-vdW": [-1.34, 0.03, 12.4, 12.5, 12.5], "RPBE": [-1.26, 0.0, 13.0, 13.1, 13.1], "bonds_at_the_saddle": "Mo–C 2.73 Å", "log10_prefactor": 12.7}, {"step": "Mo(CO)5* → Mo(CO)4* + CO*", "rev-vdW-DF2": [-0.79, 0.39, 8.1, 8.9, 9.4], "r²SCAN+rVV10": [-1.03, 0.36, 8.5, 9.2, 9.7], "optB88-vdW": [-0.76, 0.36, 8.4, 9.1, 9.6], "RPBE": [-0.68, 0.33, 8.8, 9.5, 9.9], "bonds_at_the_saddle": "Mo–C 3.11 Å", "log10_prefactor": 12.3}, {"step": "Mo(CO)4* → Mo(CO)3* + CO*", "rev-vdW-DF2": [0.22, 0.37, 8.9, 9.6, 10.1], "r²SCAN+rVV10": [0.22, 0.4, 8.6, 9.3, 9.9], "optB88-vdW": [0.22, 0.32, 9.4, 10.0, 10.5], "RPBE": [0.12, 0.19, 10.8, 11.2, 11.4], "bonds_at_the_saddle": "Mo–C 3.47 Å", "log10_prefactor": 12.9}, {"step": "Mo(CO)3* → Mo(CO)2* + CO*", "rev-vdW-DF2": [0.35, 0.42, 8.8, 9.6, 10.2], "r²SCAN+rVV10": [0.37, 0.45, 8.4, 9.3, 9.9], "optB88-vdW": [0.32, 0.38, 9.2, 9.9, 10.4], "RPBE": [0.21, 0.29, 10.2, 10.7, 11.1], "bonds_at_the_saddle": "Mo–C 2.82 Å", "log10_prefactor": 13.3}, {"step": "Mo(CO)2* → Mo(CO)* + CO*", "rev-vdW-DF2": [0.5, 0.5, 8.6, 9.3, 9.9], "r²SCAN+rVV10": [0.55, 0.55, 8.2, 9.3, 9.9], "optB88-vdW": [0.44, 0.44, 9.0, 9.7, 10.2], "RPBE": [0.39, 0.39, 8.8, 9.6, 10.1], "bonds_at_the_saddle": "Mo–C 3.05 Å", "log10_prefactor": 13.7}, {"step": "Mo(CO)* → Mo* + CO*", "rev-vdW-DF2": [0.2, 0.2, 11.1, 11.5, 11.8], "r²SCAN+rVV10": [0.17, 0.2, 10.9, 11.4, 11.7], "optB88-vdW": [0.16, 0.16, 11.9, 12.1, 12.3], "RPBE": [0.12, 0.12, 12.6, 12.9, 13.1], "bonds_at_the_saddle": "Mo–C 2.77 Å", "log10_prefactor": 13.3}, {"step": "CO* → CO(g)", "times": "6", "rev-vdW-DF2": [1.97, 1.97, -4.7, -1.1, 1.4], "r²SCAN+rVV10": [2.17, 2.17, -6.7, -2.8, -0.1], "optB88-vdW": [1.91, 1.91, -4.0, -0.5, 1.8], "RPBE": [1.45, 1.45, 0.9, 3.5, 5.3], "log10_prefactor": 16.2}, {"step": "Mo* → Mo(s)", "reaction_energy_eV": {"rev-vdW-DF2": -1.12, "r²SCAN+rVV10": -1.18, "optB88-vdW": -1.03, "RPBE": -0.99}}]}]}, "competing_reactions": {"fastest_steps_of_each_reactant_and_ligand": {"Mo(CO)6*": [{"step": "Mo(CO)6* → Mo(CO)5* + CO*", "values": "as above"}, {"step": "Mo(CO)6* → Mo(CO)6(g)", "rev-vdW-DF2": [4.69, 4.69, -30.9, -22.1, -16.0], "r²SCAN+rVV10": [5.26, 5.26, -37.0, -27.2, -20.3], "optB88-vdW": [4.4, 4.4, -27.9, -19.6, -13.8], "RPBE": [2.05, 2.05, -2.9, 1.0, 3.8], "log10_prefactor": 19.1}], "(CH3)2NNH2*": [{"step": "(CH3)2NNH2* → N(CH3)2* + NH2*", "rev-vdW-DF2": [-2.32, 0.34, 10.8, 11.3, 11.7], "r²SCAN+rVV10": [-2.42, 0.45, 9.6, 10.3, 10.8], "optB88-vdW": [-2.35, 0.29, 11.3, 11.7, 12.0], "RPBE": [-2.22, 0.32, 10.9, 11.4, 11.8], "bonds_at_the_saddle": "N–N 1.84 Å", "log10_prefactor": 14.3}, {"step": "(CH3)2NNH2* → CH3N(CH2)NH2* + H*", "rev-vdW-DF2": [-0.79, 0.5, 8.8, 9.4, 9.9], "r²SCAN+rVV10": [-0.89, 0.52, 8.5, 9.3, 9.8], "optB88-vdW": [-0.68, 0.58, 7.9, 8.7, 9.3], "RPBE": [-0.56, 0.63, 7.3, 8.2, 8.9], "bonds_at_the_saddle": "C–H 1.43 Å", "log10_prefactor": 13.8}, {"step": "(CH3)2NNH2* → (CH3)2NNH2(g)", "rev-vdW-DF2": [1.78, 1.78, -0.2, 3.0, 5.1], "r²SCAN+rVV10": [1.97, 1.97, -2.2, 1.3, 3.7], "optB88-vdW": [1.8, 1.8, -0.4, 2.7, 4.9], "RPBE": [0.61, 0.61, 12.3, 13.1, 13.1], "log10_prefactor": 18.6}], "CO*": [{"step": "CO* → C* + O*", "rev-vdW-DF2": [-1.73, 0.83, 3.9, 5.4, 6.4], "r²SCAN+rVV10": [-1.88, 0.9, 3.1, 4.7, 5.8], "optB88-vdW": [-1.71, 0.82, 4.0, 5.4, 6.4], "RPBE": [-1.4, 1.03, 1.8, 3.6, 4.9], "bonds_at_the_saddle": "C–O 1.88 Å", "log10_prefactor": 12.7}, {"step": "CO* → CO(g)", "values": "as above"}]}, "the_precursor_alone": {"about": "One dose and purge of the precursor on the clean face at 400 °C, in rev-vdW-DF2's simulation.", "gases_given_off_less_taken_up_per_nm2": {"CO(g)": 100000, "Mo(CO)6(g)": -17000, "CO2(g)": 0.017}, "left_on_each_nm2": {"O*": 7.1, "C2*": 3.3, "C*": 0.6}, "one_of_its_routes": "Mo(CO)6(g) → Mo(s) + 6 CO(g)", "steps": [{"step": "Mo(CO)6(g) → Mo(CO)6*", "values": "as above"}, {"step": "Mo(CO)6* → Mo(CO)5* + CO*", "values": "as above"}, {"step": "Mo(CO)5* → Mo(CO)4* + CO*", "values": "as above"}, {"step": "Mo(CO)4* → Mo(CO)3* + CO*", "values": "as above"}, {"step": "Mo(CO)3* → Mo(CO)2* + CO*", "values": "as above"}, {"step": "Mo(CO)2* → Mo(CO)* + CO*", "values": "as above"}, {"step": "Mo(CO)* → Mo* + CO*", "values": "as above"}, {"step": "CO* → CO(g)", "times": "6", "values": "as above"}, {"step": "Mo* → Mo(s)", "values": "as above"}]}, "by_thermodynamics": {"about": "Each reactant's most favourable overall reaction by itself or with the film, whatever its rate, among the calculated solids and this network's gases, by rev-vdW-DF2's free energy at 300 °C.", "Mo(CO)6": {"reaction": "14 Mo(s) + Mo(CO)6(g) → 6 Mo2C(s) + 3 MoO2(s)", "electronic energy, and free energy at 200, 300 and 400 °C with each gas at 1 bar, in eV": {"rev-vdW-DF2": [-12.88, -11.18, -10.78, -10.4], "r²SCAN+rVV10": [-13.41, -11.72, -11.31, -10.93], "optB88-vdW": [-13.02, -11.33, -10.93, -10.54], "RPBE": [-7.84, -6.15, -5.75, -5.36]}, "agreement": "The functionals agree on the sign at 300 °C, where they differ by up to 5.56 eV, or 57% of its mean size."}, "(CH3)2NNH2": {"reaction": "8 Mo(s) + (CH3)2NNH2(g) → 2 Mo2C(s) + 2 Mo2N(s) + 4 H2(g)", "electronic energy, and free energy at 200, 300 and 400 °C with each gas at 1 bar, in eV": {"rev-vdW-DF2": [-3.04, -5.58, -5.91, -6.26], "r²SCAN+rVV10": [-2.55, -5.09, -5.43, -5.77], "optB88-vdW": [-3.06, -5.6, -5.93, -6.28], "RPBE": [-1.41, -3.95, -4.28, -4.63]}, "agreement": "The functionals agree on the sign at 300 °C, where they differ by up to 1.65 eV, or 31% of its mean size."}}, "decomposition_in_the_gas": {"method": "Single points in Gaussian bases in our DFT code, on PBE0-D3(BJ) structures, for the single steps that a search with the learned potential OrbMol-v2 found likeliest. Saddles have transition-state theory's rates, and bonds that break without one a ceiling, from rejoining at every collision. The rates are for 10 Pa of the vapour in 100 Pa of N2, and are forward ones alone, so less is lost where the products rejoin. Surfaces, chains and routes of several steps aren't counted, and can be far faster. Against 5 measured rates of silanes' and aluminium alkyls' eliminations at high pressure, the rates were off by a mean factor of 18.1 in ωB97M-V, 19.8 in PBE0-D3(BJ) and 86.0 in r²SCAN-D4. As free-energy barriers, in ωB97M-V, 8 differences between them of over 0.2 eV (0.68 on average) were 29% off, and 100% had the right sign. So ωB97M-V missed our pass mark (tenfold, with differences under 50% off and 85% right in sign). No transition metal's rate was checked, nor the slowing at low pressure. These rates aren't in the simulation.", "Mo(CO)6": {"fastest_at_400_°C": "Mo(CO)6 → Mo(CO)5 + CO", "log10 of a ceiling on the calculated channels' forward rate per second at 200, 300 and 400 °C": {"ωB97M-V": [1.6, 4.4, 5.6], "PBE0-D3(BJ)": [0.0, 3.2, 5.1], "r²SCAN-D4": [0.0, 3.2, 5.1], "ωB97M(2)": [0.3, 3.5, 5.2], "CCSD(T)": [1.2, 4.1, 5.5]}}, "(CH3)2NNH2": {"fastest_at_400_°C": "(CH3)2NNH2 → N(CH3)2 + NH2", "log10 of a ceiling on the calculated channels' forward rate per second at 200, 300 and 400 °C": {"ωB97M-V": [-9.6, -4.9, -1.7], "PBE0-D3(BJ)": [-8.5, -4.0, -1.1], "r²SCAN-D4": [-6.3, -2.5, 0.1], "ωB97M(2)": [-10.2, -5.3, -2.0], "CCSD(T)": [-9.4, -4.7, -1.6]}}}}, "simulated_growth": {"about": "Simulated every 25 °C. Growth is the metal's atoms a nm² in the last cycle, and counts from 0.15. It's unlimited, as in chemical vapour deposition, if it's over 30 or if a dose of the precursor by itself still deposits over a quarter as much after 200 to 1,900 s of it, on the shared steps, which lack any traps or routes that this cycle's add. That deposit may then still be changing, by tenfold or more. What one reactant deposits otherwise is named at about that share, and etching is a net loss of the metal. Such rates assume an endless supply of gas. Self-limited growth needn't be saturated, since the cycle may clear the residues that stop a reactant by itself. A window is where growth is self-limited, the metal's share of the deposit is within 9 at.% of the film's, the precursor doesn't go on depositing with its residues, and no foreign solid is named. One is named only if it's favoured at the end of every dose (in unlimited growth, of the precursor's), among the elements and the incomplete set of compounds, nearly all binary, that were calculated. The face also has to hold over one atom a nm² of each of its foreign elements, even if only in whole ligands, so a solid may be favoured within a window too. Of several, the one that gains most for each of its atoms is named, though another may be more stable. All four functionals put every checked deposition from a halide, a carbonyl or RuO4 too far uphill, by about half of its enthalpy's mean size, so a lack of growth, or etching, may be false even where they agree.", "doubt": "The precursor's carbon has no sink in the model's main runs, so any that stays shuts the face, and limits the growth by assumption. A lack of deposition by the precursor alone, or a window's upper end, is therefore no sign that it's stable. In the other limit, if its carbon can also become graphite with no barrier, which may be too easy, the precursor alone first goes on depositing at 125 °C in rev-vdW-DF2. Only bare C atoms and chains become graphite, so any other fragments can jam the face, and delay that by over 100 K. Near or below the simulated amounts of N*, DFT's layers rebuild the face or react, so their saturation is unsure, and a real face may go on reacting.", "rev-vdW-DF2": {"°C": [100, 150, 200, 250, 300, 350, 400], "Mo in a cycle": [0.04, 1.1, 34, 0.39, 18, 960, 2300], "Mo from the precursor alone, with no sink for its carbon": [0.036, 1.8, 47, 840, 240, 1100, 2200], "the same if its residues can form solids": [0.04, 1.9, 55, 1000, 10000, 270, 140], "Mo from the precursor alone, if its residues can form solids, and its carbon graphite, with no barrier": [0.04, 1.9, 55, 1000, 10000, 270, 140], "still_changing_in_the_last_cycle": "150, 225 to 250, 300 to 375 and 425 to 450 °C", "C left in broken ligands by its first dose": [0, 0.16, 3.0, 4.6, 4.6, 4.5, 7.1], "at_100_°C_where_the_cycles_give_no_growth": {"left_on_each_nm2": {"H*": 9.5, "N*": 4.9, "Mo(CO)4*": 1.7, "CH3NCH*": 1.3}, "most_limiting_step": "CO* → CO(g), in the dose and purge of Mo(CO)6. Its barrier on the bare face is 1.97 eV. Made ten times faster both ways, it raises the growth a few cycles later from 0.04 to 0.16, the most of 8 tried that pile up no residue. Over the last 20 of 200 more cycles the mean growth is 0.17 with that haste, and 0.042 without."}}, "r²SCAN+rVV10": {"°C": [100, 150, 200, 250, 300, 350, 400], "Mo in a cycle": [0, 0.17, 0.76, 18, 7.3, 120, 920], "Mo from the precursor alone, with no sink for its carbon": [0, 0.18, 5.0, 79, 850, 210, 1100], "the same if its residues can form solids": [0, 0.18, 5.0, 94, 1300, 9800, 1600], "Mo from the precursor alone, if its residues can form solids, and its carbon graphite, with no barrier": [0, 0.18, 5.0, 94, 1300, 9800, 1600], "still_changing_in_the_last_cycle": "200 to 300 and 475 to 525 °C", "C left in broken ligands by its first dose": [0, 0.096, 0.3, 2.7, 4.6, 4.5, 4.4], "at_125_°C_where_the_cycles_give_no_growth": {"left_on_each_nm2": {"H*": 4.7, "Mo(CO)4*": 1.8, "N*": 1.3, "CH3NCH*": 0.65}, "most_limiting_step": "CO* → CO(g), in the dose and purge of Mo(CO)6. Its barrier on the bare face is 2.17 eV. Made ten times faster both ways, it raises the growth a few cycles later from 0.024 to 0.12, the most of 8 tried that pile up no residue. Over the last 20 of 200 more cycles the mean growth is 0.14 with that haste, and 0.025 without."}}, "optB88-vdW": {"°C": [100, 150, 200, 250, 300, 350, 400], "Mo in a cycle": [0.095, 4.1, 0.26, 0, 0.17, 1500, 3200], "Mo from the precursor alone, with no sink for its carbon": [0.1, 6.4, 170, 2700, 240, 1300, 2600], "Mo from the precursor alone, if its residues can form solids, and its carbon graphite, with no barrier": [0.1, 6.8, 180, 3000, 100, 32, 11], "still_changing_in_the_last_cycle": "125, 200 to 225, 300 to 375 and 425 to 450 °C", "earlier_cycles_that_did_grow_where_the_last_doesn't,_if_ten_or_more": {"100 °C": 14, "225 °C": 27}, "C left in broken ligands by its first dose": [0, 0.42, 4.6, 4.6, 4.5, 7.0, 7.1], "at_100_°C_where_the_cycles_give_no_growth": {"left_on_each_nm2": {"N*": 8.3, "H*": 3.3, "CH3NCH*": 3.2, "Mo(CO)4*": 0.74}, "most_limiting_step": "CO* → CO(g), in the dose and purge of Mo(CO)6. Its barrier on the bare face is 1.91 eV. Made ten times faster both ways, it raises the growth a few cycles later from 0.096 to 0.38, the most of 8 tried that pile up no residue. Over the last 20 of 200 more cycles the mean growth is 0.39 with that haste, and 0.12 without."}}, "RPBE": {"°C": [100, 150, 200, 250, 300, 350, 400], "Mo in a cycle": [72, 1100, 650, 6.4, 3.8, 4.9, 38], "Mo from the precursor alone, with no sink for its carbon": [84, 1900, 130, 87, 83, 51, 91], "Mo from the precursor alone, if its residues can form solids, and its carbon graphite, with no barrier": [88, 1900, 140, 45, 22, 12, 7.6], "still_changing_in_the_last_cycle": "150 to 300 and 400 to 650 °C", "C left in broken ligands by its first dose": [0.14, 2.7, 2.3, 3.9, 3.9, 3.6, 3.5]}, "rev-vdW-DF2, if every adsorbate crowds every other": {"50 to 100 °C": "no growth of Mo, with solid MoC favoured", "125 to 250 °C": "unlimited growth, with solid C favoured", "275 to 300 °C": "unlimited growth, with solid C favoured; the precursor by itself deposits more if its residues can form Mo2C", "325 to 650 °C": "unlimited growth, with solid C favoured"}}, "one_simulated_cycle": {"about": "Cycle 100 of rev-vdW-DF2's simulation at 125 °C, on each nm². Only the largest amounts are given.", "doses": [{"dose": "Mo(CO)6", "gases_given_off_less_taken_up": {"CO(g)": 1.5, "Mo(CO)6(g)": -0.26, "CH3NCH2(g)": 0.05, "H2(g)": 0.026}, "left_after_its_purge": {"N*": 11, "H*": 3.8, "Mo(CO)4*": 1.8, "C*": 0.59, "CH3NCH*": 0.38, "CN*": 0.24}}, {"dose": "(CH3)2NNH2", "gases_given_off_less_taken_up": {"CO(g)": 0.079, "H2(g)": 0.058, "(CH3)2NNH2(g)": -0.052}, "left_after_its_purge": {"N*": 11, "H*": 3.8, "Mo(CO)4*": 1.8, "C*": 0.59, "CH3NCH*": 0.43, "CN*": 0.25}}], "atoms_still_piling_up_in_each_cycle": {"N": 0.054}}, "simulated_window_up_to_400_°C": {"rev-vdW-DF2": "none", "r²SCAN+rVV10": "none", "optB88-vdW": "none", "RPBE": "none", "agreement": "No functional has one.", "rev-vdW-DF2, if every adsorbate crowds every other": "none"}}